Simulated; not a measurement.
{"formula": "Sc3Ru4Ga", "space_group": "P4/mmm", "property": "electric field gradients and quadrupole couplings", "method": {"name": "r²SCAN", "program": "dft", "known_error": "In our tests on 74 crystals, 83 quadrupole couplings of various elements lay typically 10% from the measured ones, and within 25% four times in five, though small ones can be far off."}, "notes": ["The gradients are for atoms at rest. Vzz is the tensor's principal value of largest size. A coupling is the size of eQVzz/h, for the isotope's tabulated quadrupole moment Q (Stone, IAEA, INDC(NDS)-0833, 2021). A site's number counts its element's sites in the structure's order."], "structure": {"cell": {"a": 3.169, "c": 12.423}, "sites": [["Sc", "1a", 0, 0, 0], ["Sc", "2g", 0, 0, 0.2587], ["Ru", "2h", 0.5, 0.5, 0.1292], ["Ru", "2h", 0.5, 0.5, 0.3891], ["Ga", "1b", 0, 0, 0.5]], "relaxed_in": "r²SCAN", "starting_structure": "a calculated one from the Alexandria database"}, "values": {"sites": {"Sc1": {"Vzz_1e21_V_per_m2": -0.24, "asymmetry": 0.0, "isotope": "45Sc", "quadrupole_coupling_size_MHz": 1.27, "highest_NQR_line_MHz": 0.271}, "Sc2": {"Vzz_1e21_V_per_m2": -0.25, "asymmetry": 0.0, "isotope": "45Sc", "quadrupole_coupling_size_MHz": 1.35, "highest_NQR_line_MHz": 0.29}, "Ru1": {"Vzz_1e21_V_per_m2": 1.07, "asymmetry": 0.0, "isotope": "101Ru", "quadrupole_coupling_size_MHz": 11.9, "highest_NQR_line_MHz": 3.58}, "Ru2": {"Vzz_1e21_V_per_m2": null}, "Ga": {"Vzz_1e21_V_per_m2": -2.48, "asymmetry": 0.0, "Vzz_axis": "along c", "isotope": "69Ga", "quadrupole_coupling_size_MHz": 10.3, "highest_NQR_line_MHz": 5.13}}}, "ground_state": {"method": "r²SCAN", "program": "dft", "energy_above_hull_meV_per_atom": 34, "magnetic_order": "none"}, "notes_on_the_results": {"notes": ["In 10²¹ V/m², Vzz comes out as +0.18 (asymmetry 0.00) at Ru2. That isn't given as a value, since it changes much with the k-points.", "By Löwdin's projections, Ga's p orbital along the axis of Vzz holds 0.82 electrons, and the two across it 0.72 each on average. These counts move charge from anions to cations, so they compare only between sites with like neighbours, and to about 0.03 electron. In our tests an imbalance of under 0.2 electron followed the gradient poorly.", "At Sc1, Sc2 and Ru1, a coarser mesh of k-points may change the gradient by up to a quarter, or by 0.04 × 10²¹ V/m² where it is small."]}, "run_times": {"this_property": ["r²SCAN single point with electric field gradients (8 atoms, 3,240 k-points): 18 s on 16 vCPUs (AMD EPYC).", "r²SCAN single point with electric field gradients (8 atoms, 1,536 k-points): 23 s on 4 vCPUs (AMD EPYC).", "r²SCAN single point (8 atoms, 676 k-points): 23 s on 4 vCPUs (AMD EPYC).", "Together these used 7.9 vCPU-minutes."]}}